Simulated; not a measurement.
{"formula": "Co2PtSn4", "space_group": "R-3m", "property": "plasma frequency and Fermi velocity", "method": {"name": "r²SCAN", "program": "The DFT code and BoltzTraP2 26.3.1", "known_error": "In our tests on 28 metals, its plasma frequencies missed the measured ones by 13% in the median and were mostly too high, most of all in the magnets Fe and FeSn, at 1.7 and 2.6 times the measured."}, "notes": ["BoltzTraP2 interpolated the bands from 4422 irreducible k-points. The sums over the Fermi surface are at 300 K, without spin–orbit coupling, averaged over magnetic domains. The plasma frequency is Drude's, unscreened. All electrons are taken to have one mean free path λ, which isn't calculated. Correlations that make electrons heavier are left out.", "These are the figures of the magnetic order that is given, and can change much with that order.", "The remaining notes are on the crystal's structure and ground state.", "r²SCAN puts the magnetic metals Cr, Fe and Co too low in energy beside many of their compounds, so one that has been made can seem unstable, most of all where that element is among its competing phases. r²SCAN puts grey tin, the reference for Sn, about 0.1 eV per atom too far below white tin, the metal (against the real difference in Mehl et al., arXiv:2010.07168). So a metal's formation energy can be about 0.1 eV too high for each Sn atom, as our fit to measured intermetallics also finds, with a wide scatter. That changes its energy above the hull only where elemental Sn is a competing phase."], "caution": "The crystal's structure or ground state is in some doubt; see the notes after the results.", "structure": {"cell": {"a": 4.098, "c": 27.235}, "sites": [["Co", "6c", 0, 0, 0.0975], ["Pt", "3a", 0, 0, 0], ["Sn", "6c", 0, 0, 0.199], ["Sn", "6c", 0, 0, 0.3845]], "relaxed_in": "r²SCAN", "starting_structure": "a calculated one from the Alexandria database"}, "values": {"plasma_frequency_eV": 3.66, "rms_fermi_velocity_1e5_m_per_s": 4.28, "resistivity_times_mean_free_path_1e-16_ohm_m2": 17.3, "lowest_plasma_frequency_eV": 2.03, "highest_plasma_frequency_eV": 4.25, "resistivity_times_mean_free_path_along_best_axis_1e-16_ohm_m2": 13.1, "resistivity_times_mean_free_path_along_worst_axis_1e-16_ohm_m2": 48.9}, "ground_state": {"method": "r²SCAN", "program": "dft", "energy_above_hull_meV_per_atom": 88, "magnetic_order": "antiferromagnetic", "kind_of_order_is_decided_in_this_method": false}, "notes_on_the_results": {"notes": ["The plasma frequency is 4.25 eV in the ab plane and 2.03 along c, with a root mean square of 3.66. On their own k-mesh, these sums have 0.53 states per eV and atom at the Fermi level.", "The resistivity times λ is 13.1 × 10⁻¹⁶ Ω m² in the ab plane and 48.9 along c, with a harmonic mean of 17.3.", "The remaining notes are on the crystal's structure and ground state.", "The magnetic order is undecided, since the lowest states are too close to rank with confidence. Only some starts reach its moments, and DFT often gives such a metal moments that the real one lacks, so this one's may not be real.", "In its magnetic order, a distortion strains the crystal by up to 0.2%, which is averaged out in the structure that is given."]}, "run_times": {"this_property": ["r²SCAN single point with band energies, 21 runs (14 atoms, 392 k-points, spin-polarised): from 55 s (bands at 88 k-points) to 2.5 min (bands at 320 k-points) on 16 vCPUs, summing to 32 min.", "BoltzTraP2, band interpolation and Boltzmann transport, 4 runs (14 atoms, 20 bands): from 7 s (216 irreducible k-points) to 16 s (1,628 irreducible k-points) on 4 vCPUs (Intel Xeon), summing to 40 s.", "BoltzTraP2, band interpolation and Boltzmann transport (14 atoms, 20 bands, 4,422 irreducible k-points): 63 s on 32 vCPUs (Intel Xeon).", "Together these used 9.2 vCPU-hours."]}}